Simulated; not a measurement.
{"formula": "Ca3Au4Al4", "space_group": "Immm", "property": "Bader charges", "method": {"name": "r²SCAN, with Bader's analysis of the density", "program": "our DFT code", "known_error": "In our tests on over 100 crystals, our DFT code's and VASP's mean charges of an element differed by 0.01 e in the median, and by about 0.3 e at most, in perchlorates, where our DFT code's match a calculation with all the electrons."}, "notes": ["Sites are numbered by element in the order of the structure's list, and are given only where an element's atoms differ by 0.05 e or more.", "A Bader charge is not an oxidation state: in a salt it's usually smaller, and in an alloy it also counts how the atoms share the space.", "Our own script averages the atoms' charges, and gives any maximum of the density on a bond between two like atoms of a non-metal or metalloid to those atoms.", "Electrons between the atoms, as in an electride, count as an atom's unless the density has a maximum there.", "The values leave out spin–orbit coupling."], "values": {"mean_charges_e": {"Ca": 1.4, "Au": -2.51, "Al": 1.46}, "charges_of_unlike_sites_e": {"Ca1": 1.45, "Ca2": 1.38, "Au1": -1.91, "Au2": -3.11}, "mean_basin_volumes_Å3": {"Ca": 13.6, "Au": 35.7, "Al": 10.5}}, "structure": {"cell": {"a": 4.288, "b": 7.291, "c": 14.435}, "sites": [["Ca", "2a", 0, 0, 0], ["Ca", "4j", 0.5, 0, 0.3788], ["Au", "4h", 0, 0.2069, 0.5], ["Au", "4i", 0, 0, 0.2188], ["Al", "8l", 0, 0.3058, 0.3231]], "relaxed_in": "r²SCAN", "starting_structure": "a calculated one from the Alexandria database"}, "ground_state": {"method": "r²SCAN", "program": "our DFT code", "energy_above_hull_meV_per_atom": 0, "magnetic_order": "none"}, "run_times": {"this_property": ["Our DFT code, r²SCAN single point with Bader charges (11 atoms, 432 k-points): 11 s on 16 vCPUs (AMD EPYC)."]}}